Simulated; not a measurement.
{"formula": "Na3LaY2Se6", "space_group": "C2/m", "property": "spin–orbit splittings at the band edges", "method": {"name": "r²SCAN with spin–orbit coupling", "program": "dft", "known_error": "In our tests on 11 semiconductors with no atom heavier than tellurium, r²SCAN's split-off energies were typically 5% under the measured ones (in Carrier and Wei, arXiv:cond-mat/0403409), while its gaps are usually too narrow, and its spin splittings have had only one test against measurement (Sakano et al., arXiv:1205.3005)."}, "notes": ["The bands, and so the gap, were made self-consistent with spin–orbit coupling, with no atom moved.", "The crystal has an inversion, which with time reversal keeps every level twofold, so no band's spins are split.", "Coordinates of k are in the reciprocal axes of the conventional cell.", "The remaining notes are on the crystal's structure and ground state.", "The gap in r²SCAN+rVV10 is typically 20 to 30% too narrow, by our tests."], "structure": {"cell": {"a": 7.263, "b": 12.58, "c": 7.279, "beta": 109.47}, "sites": [["Na", "2a", 0, 0, 0], ["Na", "4g", 0, 0.3349, 0], ["La", "2d", 0, 0.5, 0.5], ["Y", "4h", 0, 0.1669, 0.5], ["Se", "4i", 0.2337, 0, 0.7366], ["Se", "8j", 0.2514, 0.3274, 0.7357]], "relaxed_in": "r²SCAN+rVV10", "starting_structure": "a calculated one from the Alexandria database"}, "values": {"r²SCAN_gap_without_the_coupling_eV": 2.37, "r²SCAN_gap_with_the_coupling_eV": 2.24, "valence_top_at": "Γ", "conduction_bottom_at": "zone-boundary point k = (0, 1, 0)", "valence_split_off_energy_eV": 0.4, "valence_spin_splitting_meV": 0, "valence_spin_splitting_coefficient_α_eV_Å": 0, "conduction_spin_splitting_meV": 0, "conduction_spin_splitting_coefficient_α_eV_Å": 0}, "ground_state": {"method": "r²SCAN+rVV10", "program": "dft", "energy_above_hull_meV_per_atom": 6, "magnetic_order": "none"}, "notes_on_the_results": {"notes": ["Without the coupling, the valence edge at Γ has three levels within 52 meV. With it, the second pair of levels there lies 42 meV lower than the first, and the third 423 meV lower. That fits one threefold level which the crystal field has split, with a split-off energy of 400 meV, though the levels' orbitals weren't examined.", "Without the coupling, the conduction edge isn't a threefold level that lies clear of the other bands, so it gets no split-off energy."]}, "run_times": {"this_property": ["r²SCAN single point, 2 runs (12 atoms): 15 s (36 k-points) and 34 s (5×5×5 k-mesh) on 4 vCPUs (Intel Xeon).", "r²SCAN single point with band energies (12 atoms, 36 k-points, bands at 79 k-points): 15 s on 16 vCPUs (Intel Xeon).", "r²SCAN single point with band energies, 2 runs (12 atoms, 36 k-points): 23 s (bands at 8 k-points) and 32 s (bands at 34 k-points) on 4 vCPUs (Intel Xeon).", "r²SCAN+SOC single point with band energies (12 atoms, 36 k-points, with a search for the band edges over many further k-points): 9 s on 16 vCPUs (AMD EPYC).", "Together these used 13 vCPU-minutes."]}}